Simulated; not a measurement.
{"film": "NiSi2", "face": "NiSi₂(111)", "precursor": "NiCp(NO)", "co_reactants": ["Si3H8"], "abbreviations": {"CpH": "cyclopentadiene, C5H6", "Cp": "cyclopentadienyl, C5H5"}, "about": "A calculated cycle of thermal atomic layer deposition (ALD), in growth on one face of the film itself, so it says nothing of nucleation on another material. Its values are calculated, and use a measurement only where they say so. The precursor and the process may never have been tried, and volatility wasn't calculated. * marks an adsorbed species, (g) a gas and (s) a solid. Formulas show which atoms are joined, and no multiple bonds.", "caveat": "In rev-vdW-DF2's tests of this slab with Cl, CO and an adatom, a finer k-mesh than the energies' moved an energy of adsorption by up to 0.02 eV (2.5%), a wider cell (where the site was the same) by 0.009 eV (1.1%), and more held layers by 0.01 eV (1.2%), where the percentages are of those energies' mean size.", "series": ["Thermal ALD on NiSi₂(111) with Si3H8, in which the metal's precursor changes", "Thermal ALD on NiSi₂(111) from NiCp(NO), in which the co-reactant changes", "Thermal ALD from NiCp(NO) and Si3H8, in which the film or its face changes"], "conditions": "NiCp(NO) at 10 Pa for 2 s, then Si3H8 at 100 Pa for 10 s, each followed by 5 s in vacuum.", "method": {"slab": "The slab was cut from the crystal at rev-vdW-DF2's lattice (a = 5.437 Å), and is 10.9 Å thick, with its lowest 50% of atoms held and Si outermost. In rev-vdW-DF2 it had the lowest surface energy of 18 endings of 9 low-index faces that aren't polar, each in its smallest cell, at chemical potentials midway between those of the film's equilibria with its two neighbouring solids.", "dft": "Plane-wave PAW DFT in our DFT code. Each adsorbed fragment and each step was calculated alone on a slab about 11 to 14 Å wide. Learned potentials proposed poses and paths, and rev-vdW-DF2 gave the structures and the adsorbates' harmonic vibrations. r²SCAN+rVV10, optB88-vdW and RPBE are single points on those. optB88-vdW is close kin to rev-vdW-DF2, so their agreement shows little. RPBE has no dispersion, and can leave a molecule unbound on those structures, which acts as a false barrier to its landing, so its kinetics means little for bulky precursors.", "network": "The steps were listed by rule: the loss of each ligand, the scissions of small fragments, chosen transfers of H and of ligands, and the ways to volatile products. A step outside that list may be faster. A metal complex or silane that any of our cycles doses is taken only in the pose in which it lands, even where a step makes it on the face. Some have a form that is lower by 0.2 to about 2 eV, so such a step can be far too slow. A larger ligand breaks down only by the one or two routes that a rough search with the learned potential PET-MAD found easiest, and takes H in one order. That choice matters: for one Ru precursor, adding other cycles' carbon fragments cut the growth 7 to 600 times, and the precursor's own deposition thousands of times.", "rates": "Harmonic transition-state theory, on the adsorbates' own modes less a saddle's lowest, with those under 50 cm⁻¹ raised to that, and ideal gases with their full entropy. There's no tunnelling, and equivalent paths count once. Diffusion and a molecule's landing in its adsorbed state are assumed to have no barrier. An atom joins or leaves a solid, with no barrier, as a bare adatom. On a flat face a lone one usually lies well above the solid, so the last ligand may leave more easily at a real step or island. A metal atom can also do so with one of the face's O, as at a kink, and in a further run with one halogen. Either can give etching, which may or may not be real. Where DFT's layers of a compound film's own elements, or of Al or Zn, gather into islands, atoms also pass straight between those and the solids, which can speed etching as well as growth, though a step's values are a lone adatom's. Other atoms first have to leave theirs.", "simulation": "Our own mean-field rate equations, with 15 sites a nm² and nothing fitted to measurements, ran from the clean face for up to 100 cycles. Residues can go on building up for thousands, so even a growth that isn't marked as still changing may later fall, or stop. By-products never return, one with a metal, Si or B but no C or H leaves no faster than its vapour pressure in that functional allows (where it isn't also a reactant, and the calculated solids and 100 Pa of O2 can make it up; RPBE's is often many powers of ten above the others', and can give false etching), and the face keeps its structure. In a cycle, residues stay on top and block the face, and a solid that their chemical potentials favour is only noted. The precursor was also run by itself, on the steps that all its cycles on this face share, and once more with its metal's carbides, nitrides, oxides and phosphides free to grow and one atomic layer of the film within reach. Any carbon of its own can also become graphite, with no barrier, in a third such run, and in no other. In those three its own O, and its N except on a nitride, are crowded as its other fragments are. No other solid has a surface of its own, so the model can miss the growth of an oxide that ends a real window. The cycles ended sooner only where they repeated exactly, or were very slow to integrate. Any others are marked as still changing if their deposit varied by over 5% plus 0.005 atoms a nm² in the last 30, unless they swing. A swing's mean can depend on the time steps. The metal and each calculated compound of the film's two elements can grow, with no barrier to nucleation or to mixing, though a bare metal atom reaches a compound only through its pure solid, and one atomic layer of the earlier film can react in each cycle, or in the whole of a reactant's run by itself. Many windows rest on that depth. Si or B that nothing takes up stays adsorbed, so its dose limits itself by assumption. Bare foreign adatoms that are under 1e-20 a site name no solid, unless the face also holds islands of them, or bare carbon chains.", "crowding": "A fragment's binding weakens as in DFT's layers of it, or of one with the same two or more atoms other than H, and steeply beyond the densest, which a small cell can make too sharp for a large ligand. Any other, and NH3, is raised by the layer's spreading pressure times its van der Waals footprint, and if it's volatile by at most its binding. Any attraction in DFT's layers is left out, unless single atoms gather into islands. A gas with a calculated vapour pressure counts as volatile above 1e-4 Pa, a sharp switch that can itself start or stop the growth. Only this cycle's own layers lend their curves, so another cycle on this face may crowd the same fragment differently. A molecule that may lie on top of the layer takes almost no room, so one that evaporates slowly can pile up past a layer. A metal complex's saddle is raised as its reactants are, and any other by the mean of its two sides. There are no hydrogen bonds between unlike species, so NH3 and H2O are hindered too much. In 5678 of our rev-vdW-DF2 calculations of a fragment or a saddle in a layer of another, made after this rule was chosen, the mean rise was 0.52 eV, and 0.80 eV by this rule, whose mean error was 0.50 eV (77% of the rises' mean size). 40% of those layers were of O, CO, Cl or F, and 75% on pure metals. A full layer can jam, since a step's products need their whole size in it, which can give a false lack of growth. Growth can be very sensitive to those sizes: making one residue 7% smaller cut one cycle's a hundredfold, and giving fragments that differ only in H their own sizes, in place of one, moved some onsets by over 200 K, in several functionals alike. The model also assumes that H crowds only H, that bare metal atoms crowd only each other, that a co-reactant's own O, N, halogen, Si, B, Al or Zn species crowd only each other (but for O beside a halide or oxide precursor), and that all the rest crowd each other. In DFT's layers those groups do crowd each other. The assumption stands in for a real layer's defects and for reactions on top of it, so the groups' amounts can add up to more than a real face holds. One further run has a single group. Where a layer was calculated in two cells, and its lone fragment binds more strongly in the wider one than in the narrower, that gain is left out, as is any smaller repulsion."}, "checks_against_measurements": ["This model missed our pass mark against published processes (70% of each outcome right, and temperatures within 50 K, better than guessing their median and 75% in order). So did an earlier version, whose cases guided its changes. It ran at its own doses, on flat faces, and is fitted to no case, but wasn't built blind to any. Growth counted, self-limited or not, at any temperature that the paper tried, unless one foreign solid stayed favoured. The figures are rev-vdW-DF2's. Its new cases are too few for a pass. Of 6 processes that grew the metal, it grew it in 3, but all of those are just old cases with one more dose. In 6 that grew an oxide or a nitride, it grew no metal, but nothing else either. For 7 precursors, its temperatures of decomposition were a mean 219 K from the published ones (42% of the absolute temperature; +162 K with its sign), or 120 K (23%; +40 K) if their carbon can become graphite, against 85 K for guessing their median. Many of the published ones are only upper bounds, and one is disputed. On the old cases, which are no test of the changes, it grew the metal in 19 of the 24 that did (RPBE in 4, and rev-vdW-DF2 in 2 if every adsorbate crowds every other), and wrongly in 3 of the 11 that didn't. It was off by 78 K (16%; +58 K) in 18 lowest reported temperatures of growth, against 47 K for guessing, and by 267 K (50%; +255 K) in 8 of decomposition, or 126 K (24%; +37 K) with graphite, against 86 K. Temperatures outside 50 to 650 °C count as those ends, and without graphite 9 of the 15 precursors didn't decompose below 650 °C. Most of the processes that grew the metal burn the ligands of Ru, Rh or Ir, and none confirms the model's growth from a chloride, or of a silicide or an aluminide.", "Against the tabulated enthalpies of 26 whole reactions of 12 precursors (halides, carbonyls and RuO₄), for each molecule of precursor, the mean absolute error was 1.57 eV (47% of the mean size) in rev-vdW-DF2, 1.59 (47%) in r²SCAN+rVV10, 1.94 (57%) in optB88-vdW and 1.76 (52%) in RPBE. Every one was too far uphill in every method, so the methods' spread doesn't show this error. VASP repeated three of them in all but RPBE, and was a further 0.05 to 0.36 eV uphill (2% to 13% of the error). In rev-vdW-DF2, 93 differences between them of over 0.3 eV (5.1 on average) were 15% off, and 95% had the right sign. So rev-vdW-DF2 missed our pass mark (0.5 eV and 15%). For 3 that burn two precursors' ligands, the mean absolute error was 5.53 eV (8.9% of the mean size) in rev-vdW-DF2, 4.46 (7.1%) in r²SCAN+rVV10, 5.67 (9.1%) in optB88-vdW and 4.88 (7.8%) in RPBE. So rev-vdW-DF2 missed our pass mark (the same).", "Against 15 barriers of small molecules on Ru, Rh, Ir and NiAl, derived from measurements (three are those of functionals that match molecular beams, one of them RPBE), the mean absolute error was 0.41 eV (46% of the mean size) in rev-vdW-DF2, 0.50 (55%) in r²SCAN+rVV10, 0.35 (39%) in optB88-vdW and 0.16 (18%) in RPBE. On average rev-vdW-DF2 put the 7 from the gas 0.56 eV (77%) too low, the 5 splittings on the surface 0.29 eV (31%) too low and the 3 recombinations 0.28 eV (22%) too high. In rev-vdW-DF2, 29 differences between them of over 0.2 eV (0.87 on average) were 58% off, and 86% had the right sign. So rev-vdW-DF2 missed our pass mark (0.2 eV and 25%, with differences under 50% off and 85% right in sign). RPBE met it. Trends between faces are barely tested. No measured case had a halogen, a precursor or a large ligand, or was on Mo or a silicide.", "Against 9 binding energies of H, O and small molecules on Ru, Rh and Ir, derived from measurements, the mean absolute error was 0.33 eV (29% of the mean size) in rev-vdW-DF2, 0.49 (43%) in r²SCAN+rVV10, 0.33 (29%) in optB88-vdW and 0.29 (25%) in RPBE. In rev-vdW-DF2, all of them were too strong. RPBE's error is mostly that of NH₃ and two alkanes, which it binds too weakly or not at all. In rev-vdW-DF2, 7 differences between them of over 0.2 eV (0.61 on average) were 25% off, and 100% had the right sign. So rev-vdW-DF2 missed our pass mark (0.2 eV and 25%, with differences under 50% off and 85% right in sign). Trends between faces are barely tested. No measured case had a halogen, a precursor or a large ligand, or was on Mo or a compound."], "this_network": {"fragments": 81, "steps": {"with a saddle": 111, "with no saddle on their lowest proposed path": 3, "dropped, since a fragment of theirs falls apart by itself": 1}, "layers": 22}, "how_steps_are_given": "Each functional's list is the reaction energy and the barrier (electronic, in eV), and log10 of the rate constant per second at 200, 300 and 400 °C. All are for the bare face, and count from reactants that lie apart, so crowding changes them. A rate is the constant times each reactant's coverage, and a landing's is for one site at its dose's pressure. The bonds and the prefactor are rev-vdW-DF2's, and the prefactor goes with the electronic barrier at 300 °C. The lists of fastest steps rank only scissions, chosen transfers and desorption, and not additions or most other reverse steps, which may be faster.", "cycle": {"simulation": "rev-vdW-DF2's at 650 °C", "outcome": "growth, with solid SiO2 favoured; the deposit rises steeply with a longer dose of NiCp(NO), to several layers; the precursor by itself deposits more if its residues can form Ni3C (which is unstable to its elements at 300 °C, and so stands for an impure film)", "its last cycle's balance for each Ni atom, to two figures, without traces but with side reactions, which an endless supply of gas can make huge": "NiCp(NO)(g) + 0.67 Si3H8(g) → NiSi2(s) + 0.37 CpH(g) + 1.3 C2H2(g) + 0.62 CO(g) + 1.7 H2(g) + 0.33 NO(g) + 0.67 NH3(g) + 0.046 H2O(g)", "route": "One closed route along that cycle's net flows, for one unit of NiSi2. Others run beside it, so its net reaction needn't be the balance.", "net": {"reaction": "NiCp(NO)(g) + 2/3 Si3H8(g) → NiSi2(s) + 2 C2H2(g) + CO(g) + 5/3 H2(g) + NH3(g)", "electronic energy, and free energy at 200, 300 and 400 °C with each gas at 1 bar, in eV": {"rev-vdW-DF2": [1.03, -1.71, -2.25, -2.8], "r²SCAN+rVV10": [0.94, -1.8, -2.34, -2.88], "optB88-vdW": [1.12, -1.62, -2.16, -2.71], "RPBE": [1.1, -1.64, -2.18, -2.72]}, "agreement": "The functionals agree on the sign at 300 °C, where they differ by up to 0.18 eV, or 8% of its mean size.", "by_other_methods": {"about": "Enthalpy at 298 K, partly from measurement. The gases and the solid's free atoms are in each method, in Gaussians, with rev-vdW-DF2's vibrations. The atoms condense by their elements' measured enthalpies of sublimation (CRC Handbook, 2000), and a compound forms from its elements in rev-vdW-DF2. It has no spin–orbit coupling, whose lowering of a heavy atom would put deposition further downhill. No rate or simulation uses it. Against the tabulated enthalpies of 12 reductions of gaseous halides and oxides by H₂, the mean absolute error was 0.46 eV (20% of the mean size) in ωB97M-V, 0.55 (23%) in ωB97M(2) and 0.35 (15%) in CCSD(T). So ωB97M-V missed our pass mark (0.5 eV and 15%). On the 26 reactions by which the slabs' methods were checked, the mean absolute error was 0.72 eV (21% of the mean size) in ωB97M-V, 0.85 (25%) in ωB97M(2) and 0.32 (9.4%) in CCSD(T). On the 3 that burn ligands, the mean absolute error was 1.68 eV (2.7% of the mean size) in ωB97M-V, 1.68 (2.7%) in ωB97M(2) and 0.32 (2.1%) in CCSD(T) (on the 1 that gave a value). No scored case had Rh or Ir. The double hybrid ωB97M(2) can break down on Ni and Co complexes: it gives 4.0 eV for Ni(CO)4 → Ni + 4 CO, over twice CCSD(T)'s 1.9. No scored case had Co.", "enthalpy_at_25_°C_eV": {"CCSD(T)": -0.19, "ωB97M-V": -1.22, "ωB97M(2)": 0.5}}}, "doses": [{"dose": "NiCp(NO)", "sum": "NiCp(NO)(g) + 2 Si* → NiSi2(s) + 2 C2H2(g) + CO(g) + 1/2 H2(g) + N*", "steps": [{"step": "NiCp(NO)(g) → NiCp(NO)*", "rev-vdW-DF2": [-1.54, 0.0, 3.8, 3.8, 3.7], "r²SCAN+rVV10": [-1.83, 0.0, 3.8, 3.8, 3.7], "optB88-vdW": [-1.71, 0.0, 3.8, 3.8, 3.7], "RPBE": [-0.19, 0.0, 1.1, 0.9, 0.8]}, {"step": "NiCp(NO)* → Ni(NO)* + (Cp)*", "rev-vdW-DF2": [0.02, 0.23, 10.9, 11.3, 11.6], "r²SCAN+rVV10": [0.13, 0.38, 9.4, 10.1, 10.6], "optB88-vdW": [0.14, 0.29, 10.4, 10.9, 11.3], "RPBE": [-0.3, 0.17, 11.6, 11.9, 12.1], "bonds_at_the_saddle": "Ni–C 2.22 Å", "log10_prefactor": 13.4}, {"step": "(Cp)* → cyclo[CCHCHCHCH]* + H*", "rev-vdW-DF2": [0.08, 1.33, -0.6, 1.6, 3.2], "r²SCAN+rVV10": [-0.07, 1.25, 0.2, 2.3, 3.7], "optB88-vdW": [0.13, 1.44, -1.8, 0.6, 2.3], "RPBE": [0.25, 1.5, -2.4, 0.1, 1.9], "bonds_at_the_saddle": "C–H 1.75 Å", "log10_prefactor": 13.3}, {"step": "cyclo[CCHCHCHCH]* → CHCHCHCCH*", "rev-vdW-DF2": [0.74, 1.97, -7.0, -3.4, -0.9], "r²SCAN+rVV10": [0.75, 2.05, -7.9, -4.1, -1.5], "optB88-vdW": [0.71, 1.89, -6.2, -2.7, -0.3], "RPBE": [0.85, 2.0, -7.4, -3.7, -1.1], "bonds_at_the_saddle": "C–C 2.33 Å", "log10_prefactor": 13.9}, {"step": "CHCHCHCCH* → CHCHCH* + CHC*", "rev-vdW-DF2": [0.75, 1.3, 0.6, 2.9, 4.5], "r²SCAN+rVV10": [0.73, 1.34, 0.2, 2.5, 4.2], "optB88-vdW": [0.71, 1.21, 1.5, 3.7, 5.2], "RPBE": [0.63, 1.17, 2.0, 4.0, 5.5], "bonds_at_the_saddle": "C–C 2.31 Å", "log10_prefactor": 14.3}, {"step": "CHCHCH* → C2H2* + CH*", "rev-vdW-DF2": [1.15, 2.45, -12.0, -7.6, -4.5], "r²SCAN+rVV10": [1.31, 2.66, -14.3, -9.5, -6.1], "optB88-vdW": [1.11, 2.44, -12.0, -7.6, -4.5], "RPBE": [1.21, 2.52, -12.8, -8.3, -5.1], "bonds_at_the_saddle": "C–C 2.38 Å", "log10_prefactor": 13.9}, {"step": "Ni(NO)* → Ni* + NO*", "rev-vdW-DF2": [-0.19, 0.53, 6.1, 7.0, 7.6], "r²SCAN+rVV10": [-0.07, 0.66, 4.7, 5.8, 6.6], "optB88-vdW": [-0.36, 0.39, 7.6, 8.2, 8.7], "RPBE": [0.15, 0.79, 3.3, 4.7, 5.6], "bonds_at_the_saddle": "Ni–N 2.65 Å", "log10_prefactor": 11.6}, {"step": "NO* → N* + O*", "rev-vdW-DF2": [-1.26, 0.35, 10.1, 10.7, 11.1], "r²SCAN+rVV10": [-1.3, 0.4, 9.6, 10.3, 10.8], "optB88-vdW": [-1.36, 0.35, 10.0, 10.7, 11.1], "RPBE": [-1.35, 0.37, 9.8, 10.5, 11.0], "bonds_at_the_saddle": "N–O 1.80 Å", "log10_prefactor": 13.8}, {"step": "CH* → C* + H*", "rev-vdW-DF2": [1.03, 1.71, -3.6, -0.6, 1.5], "r²SCAN+rVV10": [1.15, 1.83, -4.9, -1.7, 0.6], "optB88-vdW": [0.96, 1.7, -3.5, -0.5, 1.6], "RPBE": [0.96, 1.71, -3.6, -0.6, 1.5], "bonds_at_the_saddle": "C–H 1.95 Å", "log10_prefactor": 14.4}, {"step": "CHC* + H* → C2H2*", "rev-vdW-DF2": [-0.86, 0.69, 6.3, 7.4, 8.3], "r²SCAN+rVV10": [-0.88, 0.79, 5.2, 6.6, 7.5], "optB88-vdW": [-0.81, 0.75, 5.6, 6.9, 7.8], "RPBE": [-0.79, 0.72, 5.9, 7.1, 8.0], "bonds_at_the_saddle": "C–H 1.50 Å", "log10_prefactor": 13.5}, {"step": "C2H2* → C2H2(g)", "times": "2", "rev-vdW-DF2": [1.91, 1.91, -2.3, 1.1, 3.5], "r²SCAN+rVV10": [2.12, 2.12, -4.6, -0.8, 1.9], "optB88-vdW": [1.86, 1.86, -1.7, 1.6, 3.9], "RPBE": [1.28, 1.28, 4.4, 6.7, 8.2], "log10_prefactor": 17.9}, {"step": "C* + O* → CO*", "rev-vdW-DF2": [-0.62, 0.9, 3.2, 4.8, 6.0], "r²SCAN+rVV10": [-0.91, 0.83, 3.9, 5.4, 6.5], "optB88-vdW": [-0.46, 0.96, 2.5, 4.3, 5.5], "RPBE": [-0.69, 1.04, 1.6, 3.6, 4.9], "bonds_at_the_saddle": "C–O 2.42 Å", "log10_prefactor": 12.7}, {"step": "CO* → CO(g)", "rev-vdW-DF2": [0.26, 0.26, 13.0, 13.1, 13.1], "r²SCAN+rVV10": [0.31, 0.31, 12.6, 13.0, 13.1], "optB88-vdW": [0.27, 0.27, 13.0, 13.1, 13.1], "RPBE": [-0.03, 0.0, 13.0, 13.1, 13.1], "log10_prefactor": 15.4}, {"step": "2 H* → H2*", "times": "1/2", "rev-vdW-DF2": [0.52, 1.32, 0.0, 2.3, 3.9], "r²SCAN+rVV10": [0.79, 1.58, -2.8, 0.0, 1.9], "optB88-vdW": [0.54, 1.36, -0.5, 1.9, 3.5], "RPBE": [0.45, 1.36, -0.5, 1.9, 3.5], "bonds_at_the_saddle": "H–H 1.08 Å", "log10_prefactor": 13.9}, {"step": "H2* → H2(g)", "times": "1/2", "rev-vdW-DF2": [0.05, 0.05, 11.3, 11.2, 11.1], "r²SCAN+rVV10": [0.04, 0.04, 11.4, 11.3, 11.2], "optB88-vdW": [0.06, 0.06, 11.1, 11.1, 11.0], "RPBE": [-0.02, 0.0, 12.0, 11.8, 11.6], "log10_prefactor": 11.6}, {"step": "Ni* → Ni(s)", "reaction_energy_eV": {"rev-vdW-DF2": 0.28, "r²SCAN+rVV10": 0.28, "optB88-vdW": 0.23, "RPBE": 0.4}}, {"step": "1/2 Ni(s) + Si* → 1/2 NiSi2(s)", "times": "2", "reaction_energy_eV": {"rev-vdW-DF2": -0.59, "r²SCAN+rVV10": -0.73, "optB88-vdW": -0.47, "RPBE": -0.49}}]}, {"dose": "Si3H8", "sum": "2/3 Si3H8(g) + N* → 7/6 H2(g) + NH3(g) + 2 Si*", "steps": [{"step": "Si3H8(g) → Si3H8*", "times": "2/3", "rev-vdW-DF2": [-0.53, 0.0, 4.9, 4.9, 4.8], "r²SCAN+rVV10": [-0.51, 0.0, 4.9, 4.9, 4.8], "optB88-vdW": [-0.64, 0.0, 4.9, 4.9, 4.8], "RPBE": [0.29, 0.29, -2.3, -1.5, -1.0]}, {"step": "Si3H8* → SiH3SiHSiH3* + H*", "times": "2/3", "rev-vdW-DF2": [-0.76, 0.5, 7.9, 8.7, 9.3], "r²SCAN+rVV10": [-0.99, 0.52, 7.7, 8.5, 9.1], "optB88-vdW": [-0.74, 0.55, 7.4, 8.3, 8.9], "RPBE": [-0.73, 0.6, 6.8, 7.8, 8.5], "bonds_at_the_saddle": "Si–H 1.73 Å", "log10_prefactor": 13.1}, {"step": "SiH3SiHSiH3* → SiH3SiH* + SiH3*", "times": "2/3", "rev-vdW-DF2": [-0.3, 0.5, 6.7, 7.6, 8.2], "r²SCAN+rVV10": [-0.39, 0.56, 6.1, 7.1, 7.8], "optB88-vdW": [-0.22, 0.62, 5.4, 6.6, 7.3], "RPBE": [-0.21, 0.68, 4.7, 6.0, 6.9], "bonds_at_the_saddle": "Si–Si 2.51 Å", "log10_prefactor": 12.0}, {"step": "SiH3SiH* → SiH3* + SiH*", "times": "2/3", "rev-vdW-DF2": [-0.28, 0.31, 9.7, 10.2, 10.6], "r²SCAN+rVV10": [-0.32, 0.31, 9.7, 10.2, 10.6], "optB88-vdW": [-0.3, 0.33, 9.4, 10.0, 10.4], "RPBE": [-0.22, 0.33, 9.4, 10.0, 10.4], "bonds_at_the_saddle": "Si–Si 2.67 Å", "log10_prefactor": 12.9}, {"step": "SiH3* → SiH2* + H*", "times": "4/3", "rev-vdW-DF2": [0.04, 0.74, 4.7, 6.0, 6.9], "r²SCAN+rVV10": [-0.04, 0.82, 3.8, 5.2, 6.3], "optB88-vdW": [0.12, 0.84, 3.6, 5.1, 6.1], "RPBE": [0.11, 0.83, 3.7, 5.1, 6.2], "bonds_at_the_saddle": "Si–H 1.59 Å", "log10_prefactor": 12.5}, {"step": "SiH2* → SiH* + H*", "times": "4/3", "rev-vdW-DF2": [-0.1, 0.39, 9.5, 10.1, 10.5], "r²SCAN+rVV10": [-0.14, 0.42, 9.1, 9.8, 10.3], "optB88-vdW": [-0.12, 0.42, 9.2, 9.9, 10.3], "RPBE": [-0.13, 0.37, 9.7, 10.3, 10.7], "bonds_at_the_saddle": "Si–H 1.98 Å", "log10_prefactor": 13.5}, {"step": "SiH* → Si* + H*", "times": "2", "note": "Its lowest proposed path only rose, with no saddle, so the barrier is a lower bound for that path.", "rev-vdW-DF2": [-0.28, 0.14, 11.8, 12.0, 12.2], "r²SCAN+rVV10": [-0.3, 0.19, 11.3, 11.6, 11.8], "optB88-vdW": [-0.32, 0.14, 11.8, 12.0, 12.2], "RPBE": [-0.33, 0.14, 11.8, 12.0, 12.1], "log10_prefactor": 13.2}, {"step": "2 H* → H2*", "times": "7/6", "values": "as above"}, {"step": "H2* → H2(g)", "times": "7/6", "values": "as above"}, {"step": "NH3* → NH3(g)", "rev-vdW-DF2": [0.78, 0.78, 8.1, 9.3, 10.1], "r²SCAN+rVV10": [0.95, 0.95, 6.2, 7.7, 8.8], "optB88-vdW": [0.75, 0.75, 8.3, 9.5, 10.3], "RPBE": [0.38, 0.38, 12.3, 12.8, 13.1], "log10_prefactor": 16.1}, {"step": "OH* + N* → NH* + O*", "rev-vdW-DF2": [0.07, 0.07, 11.8, 12.0, 12.2], "r²SCAN+rVV10": [0.1, 0.1, 11.4, 11.7, 11.9], "optB88-vdW": [0.07, 0.07, 11.7, 12.0, 12.1], "RPBE": [0.09, 0.09, 11.6, 11.8, 12.0], "bonds_at_the_saddle": "N–H 1.28 Å, H–O 1.25 Å", "log10_prefactor": 12.6}, {"step": "H* + O* → OH*", "times": "3", "rev-vdW-DF2": [-0.78, 0.72, 5.7, 6.9, 7.8], "r²SCAN+rVV10": [-0.86, 0.81, 4.8, 6.1, 7.1], "optB88-vdW": [-0.68, 0.81, 4.7, 6.1, 7.1], "RPBE": [-0.75, 0.88, 4.0, 5.5, 6.6], "bonds_at_the_saddle": "O–H 1.48 Å", "log10_prefactor": 13.3}, {"step": "NH* + OH* → NH2* + O*", "rev-vdW-DF2": [-0.09, 0.15, 11.4, 11.5, 11.6], "r²SCAN+rVV10": [-0.2, 0.05, 12.5, 12.4, 12.3], "optB88-vdW": [-0.12, 0.2, 10.9, 11.1, 11.2], "RPBE": [-0.26, 0.21, 10.8, 11.0, 11.1], "bonds_at_the_saddle": "N–H 1.29 Å, H–O 1.24 Å", "log10_prefactor": 12.8}, {"step": "NH2* + OH* → NH3* + O*", "note": "Its lowest proposed path had no saddle. Any further barrier is the height of a pose on that path over the lowest one.", "rev-vdW-DF2": [1.05, 1.05, 0.9, 3.0, 4.5], "r²SCAN+rVV10": [1.22, 1.22, -0.9, 1.5, 3.3], "optB88-vdW": [1.05, 1.05, 0.9, 3.1, 4.6], "RPBE": [1.02, 1.02, 1.2, 3.3, 4.8], "log10_prefactor": 12.3}]}]}, "competing_reactions": {"fastest_steps_of_each_reactant_and_ligand": {"NiCp(NO)*": [{"step": "NiCp(NO)* → Ni(NO)* + (Cp)*", "values": "as above"}, {"step": "NiCp(NO)* → Ni(Cp)* + NO*", "rev-vdW-DF2": [-0.44, 0.45, 8.6, 9.4, 10.0], "r²SCAN+rVV10": [-0.25, 0.51, 8.0, 9.0, 9.6], "optB88-vdW": [-0.45, 0.55, 7.6, 8.6, 9.3], "RPBE": [-0.32, 0.41, 9.0, 9.8, 10.3], "bonds_at_the_saddle": "Ni–N 2.25 Å", "log10_prefactor": 13.4}, {"step": "NiCp(NO)* → NiCp(NO)(g)", "rev-vdW-DF2": [1.54, 1.54, 1.3, 4.1, 6.0], "r²SCAN+rVV10": [1.83, 1.83, -1.8, 1.5, 3.8], "optB88-vdW": [1.71, 1.71, -0.5, 2.6, 4.7], "RPBE": [0.19, 0.19, 13.0, 13.1, 13.1], "log10_prefactor": 17.7}], "Si3H8*": [{"step": "Si3H8* → Si3H8(g)", "rev-vdW-DF2": [0.53, 0.53, 11.4, 12.2, 12.8], "r²SCAN+rVV10": [0.51, 0.51, 11.7, 12.4, 12.9], "optB88-vdW": [0.64, 0.64, 10.3, 11.3, 12.0], "RPBE": [-0.29, 0.0, 13.0, 13.1, 13.1], "log10_prefactor": 16.9}, {"step": "Si3H8* → SiH3SiHSiH3* + H*", "values": "as above"}, {"step": "Si3H8* → SiH3SiH2SiH2* + H*", "rev-vdW-DF2": [-0.71, 0.74, 4.8, 6.1, 7.0], "r²SCAN+rVV10": [-0.94, 0.71, 5.2, 6.4, 7.3], "optB88-vdW": [-0.7, 0.82, 4.0, 5.4, 6.4], "RPBE": [-0.65, 0.87, 3.5, 5.0, 6.0], "bonds_at_the_saddle": "Si–H 1.70 Å", "log10_prefactor": 12.6}], "(Cp)*": [{"step": "(Cp)* → cyclo[CCHCHCHCH]* + H*", "values": "as above"}, {"step": "(Cp)* → CHCHCHCHCH*", "rev-vdW-DF2": [0.44, 1.66, -4.8, -1.9, 0.2], "r²SCAN+rVV10": [0.29, 1.63, -4.4, -1.5, 0.5], "optB88-vdW": [0.39, 1.69, -5.1, -2.1, 0.0], "RPBE": [0.52, 1.88, -7.1, -3.8, -1.4], "bonds_at_the_saddle": "C–C 2.45 Å", "log10_prefactor": 12.8}], "NO*": [{"step": "NO* → N* + O*", "values": "as above"}, {"step": "NO* → NO(g)", "rev-vdW-DF2": [1.63, 1.63, 0.4, 3.3, 5.4], "r²SCAN+rVV10": [1.42, 1.42, 2.7, 5.2, 7.0], "optB88-vdW": [1.77, 1.77, -1.0, 2.2, 4.4], "RPBE": [0.96, 0.96, 7.6, 9.3, 10.4], "log10_prefactor": 17.7}]}, "the_precursor_alone": {"about": "One dose and purge of the precursor on the clean face at 400 °C, in rev-vdW-DF2's simulation.", "gases_given_off_less_taken_up_per_nm2": {"NiCp(NO)(g)": -3.6, "CpH(g)": 1.2, "NH3(g)": 0.0075}, "left_on_each_nm2": {"O*": 3.6, "N*": 3.6, "cyclo[CH(Si)CHCHCHCH]*": 1.3, "cyclo[CCHCHCHCH]*": 1.2, "Si*": 0.092}, "one_of_its_routes": "NiSi2(s) + NiCp(NO)(g) → 2 NiSi(s) + 1/2 CpH(g) + 1/2 cyclo[CCHCHCHCH]* + N* + O*", "steps": [{"step": "NiCp(NO)(g) → NiCp(NO)*", "values": "as above"}, {"step": "NiCp(NO)* → Ni(Cp)* + NO*", "values": "as above"}, {"step": "Ni(Cp)* → Ni* + (Cp)*", "rev-vdW-DF2": [0.28, 0.51, 7.8, 8.8, 9.4], "r²SCAN+rVV10": [0.31, 0.62, 6.7, 7.8, 8.6], "optB88-vdW": [0.23, 0.49, 8.0, 8.9, 9.5], "RPBE": [0.17, 0.51, 7.9, 8.8, 9.4], "bonds_at_the_saddle": "Ni–C 2.39 Å", "log10_prefactor": 13.2}, {"step": "(Cp)* → cyclo[CCHCHCHCH]* + H*", "times": "1/2", "values": "as above"}, {"step": "(Cp)* + H* → CpH*", "times": "1/2", "rev-vdW-DF2": [-0.36, 0.89, 3.7, 5.2, 6.3], "r²SCAN+rVV10": [-0.34, 0.99, 2.6, 4.3, 5.6], "optB88-vdW": [-0.31, 0.96, 2.9, 4.6, 5.8], "RPBE": [-0.25, 0.92, 3.3, 4.9, 6.1], "bonds_at_the_saddle": "C–H 1.33 Å", "log10_prefactor": 13.0}, {"step": "CpH* → CpH(g)", "times": "1/2", "rev-vdW-DF2": [1.46, 1.46, 3.5, 6.1, 7.8], "r²SCAN+rVV10": [1.65, 1.65, 1.5, 4.4, 6.4], "optB88-vdW": [1.48, 1.48, 3.3, 5.9, 7.7], "RPBE": [0.45, 0.45, 13.0, 13.1, 13.1], "log10_prefactor": 18.9}, {"step": "NO* → N* + O*", "values": "as above"}, {"step": "Ni* → Ni(s)", "values": "as above"}, {"step": "NiSi2(s) → NiSi(s) + Si*", "times": "2", "reaction_energy_eV": {"rev-vdW-DF2": 0.1, "r²SCAN+rVV10": 0.3, "optB88-vdW": -0.01, "RPBE": 0.04}}, {"step": "1/2 Ni(s) + Si* → 1/2 NiSi2(s)", "times": "2", "values": "as above"}]}, "by_thermodynamics": {"about": "Each reactant's most favourable overall reaction by itself or with the film, whatever its rate, among the calculated solids and this network's gases, by rev-vdW-DF2's free energy at 300 °C.", "NiCp(NO)": {"reaction": "29/4 NiSi2(s) + NiCp(NO)(g) → 1/4 Si3N4(s) + 33/4 NiSi(s) + 1/2 SiO2(s) + 5 SiC(s) + 5/2 H2(g)", "electronic energy, and free energy at 200, 300 and 400 °C with each gas at 1 bar, in eV": {"rev-vdW-DF2": [-11.01, -11.57, -11.58, -11.6], "r²SCAN+rVV10": [-11.42, -11.98, -11.99, -12.01], "optB88-vdW": [-11.86, -12.43, -12.44, -12.45], "RPBE": [-8.03, -8.59, -8.6, -8.62]}, "agreement": "The functionals agree on the sign at 300 °C, where they differ by up to 3.84 eV, or 34% of its mean size."}, "Si3H8": {"reaction": "Si3H8(g) → 3 Si(s) + 4 H2(g)", "electronic energy, and free energy at 200, 300 and 400 °C with each gas at 1 bar, in eV": {"rev-vdW-DF2": [-0.87, -2.29, -2.55, -2.82], "r²SCAN+rVV10": [-0.72, -2.15, -2.41, -2.68], "optB88-vdW": [-0.78, -2.2, -2.47, -2.74], "RPBE": [-0.21, -1.63, -1.89, -2.16]}, "agreement": "The functionals agree on the sign at 300 °C, where they differ by up to 0.66 eV, or 28% of its mean size."}}, "decomposition_in_the_gas": {"method": "Single points in Gaussian bases in our DFT code, on PBE0-D3(BJ) structures, for the single steps that a search with the learned potential OrbMol-v2 found likeliest. Saddles have transition-state theory's rates, and bonds that break without one a ceiling, from rejoining at every collision. The rates are for 10 Pa of the vapour in 100 Pa of N2, and are forward ones alone, so less is lost where the products rejoin. Surfaces, chains and routes of several steps aren't counted, and can be far faster. Against 5 measured rates of silanes' and aluminium alkyls' eliminations at high pressure, the rates were off by a mean factor of 18.1 in ωB97M-V, 19.8 in PBE0-D3(BJ) and 86.0 in r²SCAN-D4. As free-energy barriers, in ωB97M-V, 8 differences between them of over 0.2 eV (0.68 on average) were 29% off, and 100% had the right sign. So ωB97M-V missed our pass mark (tenfold, with differences under 50% off and 85% right in sign). No transition metal's rate was checked, nor the slowing at low pressure. These rates aren't in the simulation.", "NiCp(NO)": {"fastest_at_400_°C": "NiCp(NO) → NiCp + NO", "doubts": ["Some of these results are doubtful; see the notes after them."], "log10 of a ceiling on the calculated channels' forward rate per second at 200, 300 and 400 °C": {"ωB97M-V": [-5.5, -1.3, 1.3], "PBE0-D3(BJ)": [-10.2, -5.0, -1.4], "r²SCAN-D4": [-22.2, -14.8, -9.7], "ωB97M(2)": [-17.9, -11.3, -6.7], "CCSD(T)": [-17.3, -10.8, -6.3]}, "notes_on_the_results": {"doubts": ["ωB97M-V's energy of NiCp(NO) → NiCp + NO is 108 kJ/mol below CCSD(T)'s 351 (both electronic), so the main value is unsure."]}}, "Si3H8": {"fastest_at_400_°C": "Si3H8 → SiH3SiH + SiH4", "log10 of a ceiling on the calculated channels' forward rate per second at 200, 300 and 400 °C": {"ωB97M-V": [-6.4, -2.3, 0.6], "PBE0-D3(BJ)": [-8.8, -4.2, -1.2], "r²SCAN-D4": [-8.9, -4.2, -1.1], "ωB97M(2)": [-6.9, -2.7, 0.2], "CCSD(T)": [-7.0, -2.7, 0.2]}}}}, "simulated_growth": {"about": "Simulated every 25 °C. Growth is the metal's atoms a nm² in the last cycle, and counts from 0.15. It's unlimited, as in chemical vapour deposition, if it's over 30 or if a dose of the precursor by itself still deposits over a quarter as much after 200 to 1,900 s of it, on the shared steps, which lack any traps or routes that this cycle's add. That deposit may then still be changing, by tenfold or more. What one reactant deposits otherwise is named at about that share, and etching is a net loss of the metal. Such rates assume an endless supply of gas. Self-limited growth needn't be saturated, since the cycle may clear the residues that stop a reactant by itself. A window is where growth is self-limited, the metal's share of the deposit is within 9 at.% of the film's, the precursor doesn't go on depositing with its residues, and no foreign solid is named. One is named only if it's favoured at the end of every dose (in unlimited growth, of the precursor's), among the elements and the incomplete set of compounds, nearly all binary, that were calculated. The face also has to hold over one atom a nm² of each of its foreign elements, even if only in whole ligands, so a solid may be favoured within a window too. Of several, the one that gains most for each of its atoms is named, though another may be more stable. Where the cycles swing, and no solid passes that test in all of them, one that passes it in over half of them is named. Wherever growth passed those tests as self-limited, up to five cycles were also run with the precursor's dose 100 times as long, and likewise with that of any co-reactant with Al or Zn. The precursor's part of a deposit is its metal, and that co-reactant's is all the rest. Unless that part was then under 4.5 atoms a nm², or under 7.5 times the usual growth, whole runs followed with the dose 10 and 100 times as long, and one that swings gives its mean. A rise from one length to the next is steep if each usual dose's length adds over 0.15 atoms a nm², and over a quarter of the usual growth. Growth doesn't count as self-limited where that part passes 45 atoms a nm² (80 for the precursor on a metal, with a co-reactant of Si or B, or with one of Al or Zn where the precursor alone deposits under 0.15) with or after a steep rise, even if it then levels off. Where the hundredfold dose gave under 45, but over 13.5 and over 22.5 times the usual growth, a dose 1,000 times as long was run too, which counts only if its own rise is steep. All those runs start from the clean face, which a longer dose can poison sooner, so a rise can be missed. The amounts are given up to 400 °C, and not for the further runs. All four functionals put every checked deposition from a halide, a carbonyl or RuO4 too far uphill, by about half of its enthalpy's mean size, so a lack of growth, or etching, may be false even where they agree.", "doubt": "Any metal from the precursor by itself grows at this compound face's rates, though it would soon cover the face, so such growth may be false. The precursor's carbon has no sink in the model's main runs, so any that stays shuts the face, and limits the growth by assumption. A lack of deposition by the precursor alone, or a window's upper end, is therefore no sign that it's stable. In the other limit, if its carbon can also become graphite with no barrier, which may be too easy, the precursor alone still stops up to 650 °C in rev-vdW-DF2. Other residues, or fragments that don't reach bare C, can still shut the face, so that is no sign of stability either. At 325 °C in optB88-vdW the cycles don't settle, but swing, and their mean is given. Such swings need the model's uniform layer, and may not be real. Near or below the simulated amounts of N* and O*, DFT's layers rebuild the face or react, so their saturation is unsure, and a real face may go on reacting.", "rev-vdW-DF2": {"outcomes": {"50 to 175 °C": "no growth of NiSi2, with solid Si3N4 favoured", "200 to 225 °C": "no growth of NiSi2, with solid SiO2 favoured", "250 °C": "no growth of NiSi2, with solid Si3N4 favoured", "275 to 625 °C": "no growth of NiSi2, with solid SiO2 favoured", "650 °C": "growth, with solid SiO2 favoured; the deposit rises steeply with a longer dose of NiCp(NO), to several layers; the precursor by itself deposits more if its residues can form Ni3C (which is unstable to its elements at 300 °C, and so stands for an impure film)"}, "°C": [100, 150, 200, 250, 300, 350, 400], "Ni in a cycle": [0, 0, 0, 0, 0, 0, 0], "Si in a cycle": [0.006, 0, 0, 0, 0, 0, 0], "Ni from the precursor alone, with no sink for its carbon": [0, 0, 0, 0, 0, 0, 0], "Ni from the precursor alone, if its residues can form solids, and its carbon graphite, with no barrier": [0, 0, 0, 0, 0, 0, 0], "still_changing_in_the_last_cycle": "575 and 650 °C", "C left in broken ligands by its first dose": [14, 14, 16, 18, 14, 13, 12], "at_400_°C_where_the_cycles_give_no_growth": {"left_on_each_nm2": {"Si*": 16, "O*": 11}, "most_limiting_step": "NiCp(NO)* → Ni(Cp)* + NO*, in the dose and purge of NiCp(NO). Its barrier on the bare face is 0.45 eV. Made ten times faster both ways, it raises the growth a few cycles later from 9e-05 to 0.00034, the most of 12 tried that pile up no residue. Over the last 20 of 200 more cycles the mean growth is 0.00038 with that haste, and 6.1e-05 without."}}, "r²SCAN+rVV10": {"outcomes": {"50 to 150 °C": "no growth of NiSi2, with solid Si3N4 favoured", "175 to 575 °C": "no growth of NiSi2, with solid SiO2 favoured", "600 °C": "no growth of NiSi2, with solid SiC favoured", "625 °C": "self-limited growth, with solid SiC favoured", "650 °C": "self-limited growth, with solid C favoured"}, "°C": [100, 150, 200, 250, 300, 350, 400], "Ni in a cycle": [0, 0.018, 0, 0, 0, 0.012, 0.0055], "Si in a cycle": [0.02, 0, 0, 0, 0.0073, 0.025, 0.011], "Ni from the precursor alone, with no sink for its carbon": [0, 0, 0, 0, 0, 0, 0], "Ni from the precursor alone, if its residues can form solids, and its carbon graphite, with no barrier": [0, 0, 0, 0, 0, 0, 0], "still_changing_in_the_last_cycle": "100, 150 to 175, 300 to 325 and 550 °C", "earlier_cycles_that_did_grow_where_the_last_doesn't,_if_ten_or_more": {"175 °C": 22, "200 °C": 10, "325 °C": 10, "350 °C": 10, "375 °C": 10, "400 °C": 10}, "C left in broken ligands by its first dose": [13, 15, 18, 18, 18, 16, 14], "at_400_°C_where_the_cycles_give_no_growth": {"left_on_each_nm2": {"Si*": 16, "O*": 11}, "most_limiting_step": "(Cp)* + H* → CpH*, in the dose and purge of NiCp(NO). Its barrier on the bare face is 0.99 eV. Made ten times faster both ways, it raises the growth a few cycles later from 0.0055 to 0.017, the most of 11 tried that pile up no residue. Over the last 20 of 200 more cycles the mean growth is 0.017 with that haste, and 0.0055 without."}}, "optB88-vdW": {"outcomes": {"50 to 300 °C": "no growth of NiSi2, with solid Si3N4 favoured", "325 to 625 °C": "no growth of NiSi2, with solid SiO2 favoured", "650 °C": "self-limited growth, with solid SiO2 favoured"}, "°C": [100, 150, 200, 250, 300, 350, 400], "Ni in a cycle": [0, 0, 0, 0, 0, 0, 0], "Si in a cycle": [0, 0, 0, 0, 0, 0, 0], "Ni from the precursor alone, with no sink for its carbon": [0, 0, 0, 0, 0, 0, 0], "Ni from the precursor alone, if its residues can form solids, and its carbon graphite, with no barrier": [0, 0, 0, 0, 0, 0, 0], "where_the_layer_swings_from_cycle_to_cycle_so_that_the_last_ones'_mean_is_given": "325 °C", "C left in broken ligands by its first dose": [14, 14, 14, 16, 18, 14, 13], "at_400_°C_where_the_cycles_give_no_growth": {"left_on_each_nm2": {"Si*": 16, "O*": 11}, "most_limiting_step": "None was found within a few cycles, but making CHCHCH* → C2H2* + CH* ten times faster both ways helps later. Over the last 20 of 200 more cycles the mean growth is 8.4e-05 with that haste, and 1.6e-05 without. No other step was followed so long."}}, "RPBE": {"outcomes": {"50 to 150 °C": "no growth of NiSi2", "175 to 375 °C": "no growth of NiSi2, with solid Si3N4 favoured", "400 to 625 °C": "no growth of NiSi2, with solid C favoured", "650 °C": "self-limited growth, off the film's composition, with solid C favoured"}, "°C": [100, 150, 200, 250, 300, 350, 400], "Ni in a cycle": [0, 0, 0, 0, 0, 0.012, 0], "Si in a cycle": [0, 0, 0, 0, 0, 0, 0], "Ni from the precursor alone, with no sink for its carbon": [0, 0, 0, 0, 0, 0.012, 0.005], "Ni from the precursor alone, if its residues can form solids, and its carbon graphite, with no barrier": [0, 0, 0, 0, 0, 0.011, 0], "still_changing_in_the_last_cycle": "325 to 350, 400, 525, 575 and 650 °C", "C left in broken ligands by its first dose": [0, 0, 0.046, 0.91, 2.3, 3.5, 4.4], "at_400_°C_where_the_cycles_give_no_growth": {"left_on_each_nm2": {"O*": 1.7, "N*": 1.5, "cyclo[CCHCHCHCH]*": 1.2, "Si*": 1.2}, "most_limiting_step": "The face is still slowly filling with C, of which the doses remove less than they bring."}}, "rev-vdW-DF2, if every adsorbate crowds every other": {"50 to 175 °C": "no growth of NiSi2, with solid Si3N4 favoured", "200 to 325 °C": "no growth of NiSi2, with solid SiO2 favoured", "350 to 500 °C": "no growth of NiSi2, with solid Si3N4 favoured", "525 °C": "no growth of NiSi2, with solid C favoured", "550 to 600 °C": "no growth of NiSi2, with solid SiO2 favoured", "625 °C": "no growth of NiSi2", "650 °C": "self-limited growth; the precursor by itself deposits more if its residues can form Ni3C (which is unstable to its elements at 300 °C, and so stands for an impure film)"}}, "one_simulated_cycle": {"about": "Cycle 100 of rev-vdW-DF2's simulation at 650 °C, on each nm². Only the largest amounts are given.", "doses": [{"dose": "NiCp(NO)", "gases_given_off_less_taken_up": {"C2H2(g)": 0.22, "NiCp(NO)(g)": -0.19, "CO(g)": 0.1, "CpH(g)": 0.069, "NO(g)": 0.06, "H2(g)": 0.014, "NH3(g)": 0.006}, "left_after_its_purge": {"Si*": 15, "O*": 11, "N*": 0.14}, "change_in_solids": {"NiSi2(s)": 0.17}}, {"dose": "Si3H8", "gases_given_off_less_taken_up": {"H2(g)": 0.31, "Si3H8(g)": -0.12, "NH3(g)": 0.12, "CO(g)": 0.015, "C2H2(g)": 0.015, "H2O(g)": 0.0081}, "left_after_its_purge": {"Si*": 16, "O*": 11}, "change_in_solids": {}}]}, "simulated_window_up_to_400_°C": {"rev-vdW-DF2": "none", "r²SCAN+rVV10": "none", "optB88-vdW": "none", "RPBE": "none", "agreement": "No functional has one.", "rev-vdW-DF2, if every adsorbate crowds every other": "none"}}